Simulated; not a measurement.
{"formula": "YSi2", "space_group": "P6/mmm", "property": "relaxed structure and ground state", "method": {"name": "r²SCAN+D3", "program": "dft", "in_general": "The crystal is relaxed with density functional theory in a plane-wave PAW code, using r²SCAN+D3, with spin. That is r²SCAN, a meta-GGA functional, with the D3(BJ) correction for dispersion forces. DFT starts from a learned potential's guess (PET-MAD or PET-OMat) where that lies near the starting structure, and from the starting structure too where the guess goes far. A few collinear magnetic orders are tried wherever a moment survives, and the relaxation keeps the starting symmetry unless such an order lowers it. All this is at 0 K, for perfectly ordered crystals, without zero-point energy, spin–orbit coupling or a Hubbard U. D3 adds an attraction between pairs of atoms, whose strength goes by their elements and their numbers of neighbours. It is used with Becke–Johnson damping and without its three-body term. D4 has one, but its pair terms differ too, since they depend on charges and have other fitted numbers. In the binding between layers, chains or molecules, that difference outweighed the triples in about half of 38 crystals that we compared. For some elements the pairs' strength can change abruptly with the number of neighbours, which put steps of up to 75 meV per atom in the energies of their measured crystals as we scaled the cells. Such steps turned up with Cr, Mn, Fe, Co, Ni, Ge, Mo, Tc, Ru, Pd, In, Sn, W, Re, Tl and Pb, though seldom with some of them.", "caveats": ["The real crystal lacks some of its Si. This is the ideal structure, with none missing."]}, "values": {"volume_Å3_per_atom": 18.75, "density_g_per_cm3": 4.28, "formation_energy_eV_per_atom": -0.591, "band_gap_eV": 0.0, "magnetic_order": "none"}, "structure": {"cell": {"a": 4.045, "c": 3.97}, "sites": [["Y", "1a", 0, 0, 0], ["Si", "2d", "1/3", "2/3", 0.5]], "relaxed_in": "r²SCAN+D3", "starting_structure": "a calculated one from the Materials Project", "before_relaxation": {"space_group": "P6/mmm", "cell": {"a": 4.075, "c": 3.99}, "sites": [["Y", "1a", 0, 0, 0], ["Si", "2d", "1/3", "2/3", 0.5]]}}, "notes_on_the_results": {"notes": ["Relaxed YSi₂: space group P6/mmm, 3 atoms in the primitive cell, 18.75 Å³ per atom, 4.28 g/cm³", "Neighbours: Y has 12 Si at 3.06 Å. Si has 3 Si at 2.34 Å and 6 Y at 3.06 Å. The shortest Y–Y distance is 3.97 Å.", "Formation energy: −0.591 eV per atom, from hcp Y (space group P6_3/mmc, ferromagnetic in r²SCAN+D3, unlike the real metal; the moments lower it by about 40 meV per atom) and Si (space group Fd-3m).", "Magnetism: no moments. No lower state came from starting with parallel or opposed spins.", "Band gap (r²SCAN+D3): none, so it is a metal. The density of states at the Fermi level, averaged over about 0.1 eV, is 0.60 per eV per atom."]}, "run_times": {"this_calculation": ["r²SCAN+D3 single point, 11 runs: from 2 s (3 atoms, 810 k-points, light settings) to 6 s (6 atoms, 450 k-points, spin-polarised, light settings) on 4 vCPUs (AMD EPYC), summing to 43 s.", "r²SCAN+D3 relaxation (3 atoms, 810 k-points, 6 steps): 5 s on 4 vCPUs (AMD EPYC).", "r²SCAN+D3 relaxation (3 atoms, 4,352 k-points, 5 steps): 5 s on 16 vCPUs (AMD EPYC).", "r²SCAN+D3 single point with band energies (3 atoms, 10×10×10 k-mesh, bands at 288 k-points): 5 s on 4 vCPUs (AMD EPYC).", "s-dftd3, D3 dispersion energies at several volumes (3 atoms): 1 s on 4 vCPUs (Intel Xeon).", "Together these used 4.9 vCPU-minutes."]}}